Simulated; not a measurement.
{"formula": "Pm2UO6", "space_group": "Immm", "property": "orbital make-up of the electronic states", "method": {"name": "r²SCAN, with Löwdin's projections of the states", "program": "our DFT code", "known_error": "In our tests on 61 crystals, our DFT code and VASP agreed within 0.05 eV on a centre and 1 point on a share nine times in ten, but another choice of orbitals often changes a share by 10 to 60% of itself, and typically moves a centre by 0.1 eV, or by 0.3 for an early metal's d and 0.7 for a metal's p."}, "notes": ["Our DFT code projects the states on free atoms' orbitals, made orthogonal by Löwdin's method, and our own script averages over energy, so counts and shares are approximate.", "A shell's centre is the mean energy of the middle 80% of its filled states, over all its element's atoms, and its marks are the means around their 10% and 90% points. Its count includes its share of the bonds, so a formally empty shell has one too.", "What a shell has below the lowest energy that is counted, as in the 2s bands of N, O and F, is left out, so its count can be short.", "Energies are from the valence-band top, and states are counted down to −12 eV. A shell may have gaps between its marks, so its centre is a mean and needn't be a level. Weight in a distant band can pull a mark far out, and the centre too.", "In reality the 5f states of U are much changed by spin–orbit coupling and by correlation, which are left out, so their figures are only a rough guide.", "The shares of the highest filled and the lowest empty state are means over any states that are degenerate with them. Those within 0.3 eV can differ, since a flatter band nearby can outweigh that state.", "The rest of the states lies in shells that aren't named, such as most elements' outer s, or in no orbital, as between the atoms. Most metals' empty p shells aren't projected on, so their neighbours' counts and shares take in part of that weight.", "The d shells of Pm and U are wide enough to take in part of the neighbours' states, so their weight in the filled states can be too high.", "The remaining notes are on the crystal's structure and ground state.", "Pm is calculated as trivalent, with its 4f electrons held in the core, so their moment and levels are left out. Its PAW file is pslibrary's, regenerated with an added f projector that was set by agreement with VASP.", "Where empty 5f levels set the gap, that in r²SCAN can be far narrower than a hybrid functional's, and we haven't tested it against measurement.", "With spin–orbit coupling a gap in r²SCAN is usually too narrow, so it needn't be nearer the real one than the gap without.", "The ground state's values with spin–orbit coupling are our DFT code's without it, plus the changes that VASP finds in r²SCAN, since our DFT code can't add it with our PAW files that hold 4f electrons in the core."], "caution": "The crystal's structure or ground state is in some doubt; see the notes after the results.", "values": {"filled_shells": {"Pm 5d": {"electrons_per_atom": 1.2, "centre_eV": -2.68, "lower_mark_eV": -4.0, "upper_mark_eV": -1.0}, "U 6d": {"electrons_per_atom": 1.5, "centre_eV": -3.5, "lower_mark_eV": -4.2, "upper_mark_eV": -1.9}, "U 5f": {"electrons_per_atom": 2.4, "centre_eV": -1.8, "lower_mark_eV": -3.1, "upper_mark_eV": -0.8}, "O 2p": {"electrons_per_atom": 4.7, "centre_eV": -2.0, "lower_mark_eV": -3.7, "upper_mark_eV": -0.5}}, "shares_within_0.3_eV_of_the_valence_band_top_percent": {"O 2p": 94, "Pm 5d": 2, "U 5f": 2, "the rest": 2}, "shares_within_0.3_eV_of_the_conduction_band_bottom_percent": {"U 5f": 95, "O 2p": 3, "Pm 5d": 1, "the rest": 1}, "shares_of_the_highest_filled_state_percent": {"O 2p": 98, "Pm 5d": 1, "the rest": 1}, "shares_of_the_lowest_empty_state_percent": {"U 5f": 96, "O 2p": 1, "Pm 5d": 1, "the rest": 1}}, "structure": {"cell": {"a": 3.892, "b": 5.464, "c": 11.303}, "sites": [["Pm", "4i", 0, 0, 0.3348], ["U", "2a", 0, 0, 0], ["O", "4h", 0, 0.2745, 0.5], ["O", "8l", 0, 0.2364, 0.1523]], "relaxed_in": "r²SCAN", "starting_structure": "a calculated one from the Alexandria database"}, "ground_state": {"method": "r²SCAN", "program": "our DFT code", "energy_above_hull_meV_per_atom": 0, "magnetic_order_without_4f_moments": "none"}, "notes_on_the_results": {"notes": ["The remaining notes are on the crystal's structure and ground state.", "The ground state's band edges weren't searched for again with spin–orbit coupling, so its gap with that may be too wide."]}, "run_times": {"this_property": ["Our DFT code, r²SCAN single point with density of states (9 atoms, 7×7×7 k-mesh, 15×15×15 k-mesh for the density of states): 27 s on 16 vCPUs (Intel Xeon)."]}}